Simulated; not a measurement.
{"formula": "SrMg2Ag2", "space_group": "I4/mmm", "property": "electric field gradients and quadrupole couplings", "method": {"name": "r²SCAN", "program": "dft", "known_error": "In our tests on 74 crystals, 83 quadrupole couplings of various elements lay typically 10% from the measured ones, and within 25% four times in five, though small ones can be far off."}, "notes": ["The gradients are for atoms at rest. Vzz is the tensor's principal value of largest size. A coupling is the size of eQVzz/h, for the isotope's tabulated quadrupole moment Q (Stone, IAEA, INDC(NDS)-0833, 2021)."], "caution": "Some of these results are doubtful; see the notes after them.", "structure": {"cell": {"a": 4.443, "c": 12.605}, "sites": [["Sr", "2a", 0, 0, 0], ["Mg", "4d", 0, 0.5, 0.25], ["Ag", "4e", 0, 0, 0.389]], "relaxed_in": "r²SCAN", "starting_structure": "a calculated one from the Open Quantum Materials Database"}, "values": {"sites": {"Sr": {"Vzz_1e21_V_per_m2": 2.16, "asymmetry": 0.0, "isotope": "87Sr", "quadrupole_coupling_size_MHz": 15.9, "highest_NQR_line_MHz": 2.66}, "Mg": {"Vzz_1e21_V_per_m2": -0.07, "asymmetry": 0.0, "Vzz_axis": "along c", "isotope": "25Mg", "quadrupole_coupling_size_MHz": 0.347, "highest_NQR_line_MHz": 0.104}, "Ag": {"Vzz_1e21_V_per_m2": -5.61, "asymmetry": 0.0}}}, "ground_state": {"method": "r²SCAN", "program": "dft", "energy_above_hull_meV_per_atom": 8, "magnetic_order": "none"}, "notes_on_the_results": {"notes": ["At Mg, a coarser mesh of k-points changes the gradient by 22%.", "At Sr and Ag, a coarser mesh of k-points may change the gradient by up to a quarter, or by 0.04 × 10²¹ V/m² where it is small."]}, "run_times": {"this_property": ["r²SCAN single point with electric field gradients, 2 runs (5 atoms): 13 s (1,600 k-points) and 19 s (3,200 k-points) on 4 vCPUs (AMD EPYC)."]}}